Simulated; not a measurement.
{"formula": "NaGaSn2Cl6", "space_group": "R3", "property": "spin–orbit splittings at the band edges", "method": {"name": "r²SCAN with spin–orbit coupling", "program": "dft", "known_error": "In our tests on 11 semiconductors with no atom heavier than tellurium, r²SCAN's split-off energies were typically 5% under the measured ones (in Carrier and Wei, arXiv:cond-mat/0403409), while its gaps are usually too narrow, and its spin splittings have had only one test against measurement (Sakano et al., arXiv:1205.3005)."}, "notes": ["The bands, and so the gap, were made self-consistent with spin–orbit coupling, with no atom moved.", "Coordinates of k are in the reciprocal axes of the conventional cell.", "The remaining notes are on the crystal's structure and ground state.", "The gap of a halide in r²SCAN+rVV10 is typically 25 to 35% too narrow, by our tests."], "caution": "The crystal's structure or ground state is in some doubt; see the notes after the results.", "values": {"r²SCAN_gap_without_the_coupling_eV": 3.47, "r²SCAN_gap_with_the_coupling_eV": 3.39, "valence_top_at": "near k = (0.01, 0, 0.18)", "conduction_bottom_at": "near k = (0.19, 0.4, 0.76)", "valence_spin_splitting_meV": 4, "valence_spin_splitting_coefficient_α_eV_Å": "under 0.05", "conduction_spin_splitting_meV": 91}, "structure": {"cell": {"a": 7.69, "c": 16.56}, "sites": [["Na", "3a", 0, 0, 0], ["Ga", "3a", 0, 0, 0.4807], ["Sn", "3a", 0, 0, 0.2224], ["Sn", "3a", 0, 0, 0.7089], ["Cl", "9b", 0.0375, 0.2849, 0.609], ["Cl", "9b", 0.0802, 0.6809, 0.7892]], "relaxed_in": "r²SCAN+rVV10", "starting_structure": "a calculated one from the Alexandria database"}, "ground_state": {"method": "r²SCAN+rVV10", "program": "dft", "energy_above_hull_meV_per_atom": 107, "magnetic_order": "none"}, "notes_on_the_results": {"notes": ["Without the coupling, neither edge is a threefold level that lies clear of the other bands, so no split-off energy is given.", "Spins at the valence edge: the band's two branches lie 4.4 meV apart. The edge lies 0.070 Å⁻¹ from Γ, where time reversal makes them meet, and under 1 meV higher than the band there. Near Γ they have no splitting that is linear in k, or one with a coefficient under 0.05 eV Å. The fit gives about 0.033, which is too small to be resolved here.", "Spins at the conduction edge: the band's two branches lie 91 meV apart. The edge lies 0.177 Å⁻¹ from the zone-boundary point k = (0, 0.5, 1), where time reversal makes them meet, and 73 meV lower than the band there. The mean of the two branches is lower at the edge too, and without the coupling the edge already lies 0.18 Å⁻¹ from that point. So it has been moved by something besides the splitting, and no linear coefficient describes it. Close to that point the band's branches part by 2αk, with α of 0.58 eV Å roughly along [2 −1 0], 0.15 roughly along [3 3 −1], and next to nothing at right angles to both, which doesn't count as the edge's.", "The remaining notes are on the crystal's structure and ground state.", "The crystal's relaxation moved far from the starting structure."]}, "run_times": {"this_property": ["r²SCAN single point, 2 runs (10 atoms): 7 s (50 k-points) and 20 s (162 k-points) on 4 vCPUs (Intel Xeon).", "r²SCAN single point with band energies, 2 runs (10 atoms, 50 k-points): 21 s (bands at 29 k-points) and 25 s (bands at 41 k-points) on 4 vCPUs (Intel Xeon).", "r²SCAN+SOC single point with band energies (10 atoms, 50 k-points, with a search for the band edges over many further k-points): 28 s on 16 vCPUs (Intel Xeon).", "Together these used 12 vCPU-minutes."]}}